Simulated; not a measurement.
{"formula": "Ba2HIO6", "space_group": "Cm", "property": "band gap", "method": {"name": "HSE06, without phonons or spin–orbit coupling, but for the values that name the coupling", "program": "dft", "known_error": "In our tests on crystals other than halides to which it gave 4 to 6 eV, HSE06 missed 14 measured band gaps by 0.4 eV on average, nearly always too narrow, and 28 edges of absorption by as much, either way."}, "notes": ["The change that spin–orbit coupling makes to the gap is from HSE06 made self-consistent with it."], "structure": {"cell": {"a": 7.99, "b": 8.792, "c": 5.618, "beta": 131.55}, "sites": [["Ba", "4b", 0, 0.2373, 0], ["H", "2a", 0.2187, 0, 0.6111], ["I", "2a", 0.4989, 0, 0.4946], ["O", "2a", 0.2037, 0, 0.4246], ["O", "2a", 0.2894, 0, 0.048], ["O", "2a", 0.6564, 0, 0.9266], ["O", "2a", 0.748, 0, 0.541], ["O", "4b", 0.4804, 0.2125, 0.4869]], "relaxed_in": "r²SCAN", "starting_structure": "a calculated one from the Alexandria database"}, "values": {"band_gap_eV": 4.24, "gap_type": "direct", "valence_top_at": "Γ", "conduction_bottom_at": "Γ", "least_direct_gap_eV": 4.24, "band_gap_with_spin_orbit_eV": 4.25, "least_direct_gap_with_spin_orbit_eV": 4.25}, "ground_state": {"method": "r²SCAN", "program": "dft", "energy_above_hull_meV_per_atom": 1, "band_gap_eV": 3.07, "band_gap_with_spin_orbit_eV": 3.07, "magnetic_order": "none"}, "run_times": {"this_property": ["HSE06 single point with band energies (10 atoms, 36 k-points, bands at 5 k-points): 14 s on 16 vCPUs (AMD EPYC).", "HSE06 single point (10 atoms, 3×3×3 k-mesh): 14 s on 16 vCPUs (Intel Xeon).", "HSE06+SOC single point (10 atoms, 3×3×3 k-mesh): 39 s on 16 vCPUs (AMD EPYC).", "Together these used 18 vCPU-minutes."]}}